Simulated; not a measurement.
{"what": "Modifying a surface, as before an etch: added H, on bare Mo(100)", "coverage": "6 H atoms in the cell, which is 7.6 per nm², or 3/4 for each (1×1) cell of the unreconstructed face", "series": "The coverage changes, through 1, 2, 4, 6, 8, 12 and 16 in the cell.", "method": "Plane-wave PAW DFT in our DFT code, with a smooth cutoff centred on 570 eV, a shifted 4×4 mesh, a dipole correction, and Gaussian smearing of 0.2 eV, extrapolated to zero. Slabs and gases were relaxed in r²SCAN+rVV10. RPBE and rev-vdW-DF2 are single points on the r²SCAN+rVV10 structures and lattice, and of those only rev-vdW-DF2 has dispersion. The cell keeps the untreated lattice, so a modified layer can be strained. Energies have no zero-point, thermal or spin–orbit terms, and none is a barrier. Each slab's energy had a search for lower electronic states, spin-polarised ones included. Each gas is the lowest of a few shapes, in each functional's own lowest spin, which needn't be the measured ground state.", "starting_surface": "Mo₅₆, over 79.1 Å². The slab was cut from the bulk crystal, with 7 atomic layers. The lowest 2 are held at the bulk's places. It lacks any reconstruction that needs a larger cell or another number of atoms, which the real clean face can have.", "search": "Basin hopping with short anneals, on the learned potentials PET-MAD-XS and PET-MAD-S (1.6), which have no spin, tried 8,373 structures, with the added atoms on the surface, in its bonds and beneath it. The lowest structures with other added elements were also tried here, first on a learned potential. The structure shown was missed by this coverage's own search, and made from the lowest with another element in the added one's place. The surface's own atoms could move, but none was added or lost. A structure didn't count if a molecule had come off (but for a hydride that hydrogen bonds hold), if two like added atoms had bonded, if one lay among the held atoms, or if it stood over 6 Å above the starting top. DFT calculated 17 of them and relaxed 15, with PET-MAD-S choosing the optimiser's steps. The lowest in this cell needn't be the real surface's form, nor one that it can reach.", "known_errors": "This kind's check against measurements passed for structures, and missed for energies and levels. In r²SCAN+rVV10, 25 bond lengths of adatoms on metals, Si and Ge were off by a mean 1.3% (0.03 Å), and the commonest site was right in all 30 layers, though for I on Ni(100) the lowest structure was a rebuilt one, and not the measured overlayer. It overbound H, O, Cl and I on metals by a mean 12% of the bond to the free atom (0.41 eV in 14 cases, against a mark of 8%), and by 28% in the four with a halogen. On those 14, rev-vdW-DF2 erred by 12% and RPBE by 5%. They take the lowest calculated coverage, which can be below the measured one. In r²SCAN+rVV10, eight changes of a work function, ionisation energy or electron affinity were off by a mean 38% (0.51 eV, against a mark of 25%), and 11 of 12 measured signs were right. The largest error was 87% (2.6 eV), for O on diamond, where the search found a rebuilt layer that the real surface needn't have. Against nine measured enthalpies of reactions among main-group gases, the bare electronic energies were off by a mean 2% (0.16 eV) in r²SCAN+rVV10, 8% in RPBE, 5% in rev-vdW-DF2 and 2% in HSE06. Against four of tungsten's fluorides, which also lack spin–orbit coupling, r²SCAN+rVV10 overbound by a mean 7% (0.9 eV). Removal energies haven't been checked against measurements, and aren't etch rates. They can jump by several eV between coverages, with how well the hole heals. Of about 1,600 whose remaining atoms another calculation also reached, a fifth were over 10% lower with the rest in its lowest known form. RPBE's removal energies can be far below the others'. In one test each on Si, TiN and HfO₂, relaxing the slabs in RPBE at its own volume raised them by 1, 5 and 19% (up to 0.65 eV), which closed under a fifth of that difference. A second search, twice as hard and from another seed, ended over 0.05 eV a cell above or below the first in 3 of 78 plain overlayers, and in 33 of 76 rebuilt layers. Those 33 differed by a median 3% of the mean reaction energy (0.04 eV), and four by over 10%. On the same structures and one k-point, VASP differed from our DFT code by a mean 0.7% in both 173 reaction energies (0.01 eV) and 100 removal energies (0.03 eV). ", "doubts": ["Some of these results are doubtful; see the notes after them."], "lowest_structure_in_r²SCAN+rVV10": "The added atoms lie on the surface, and break none of its back bonds.", "reaction_energies_eV (negative is downhill)": [{"reaction": "1/2 H₂(g) → H(surface)", "mean_from_the_starting_surface": {"r²SCAN+rVV10": -0.72, "RPBE": -0.52, "rev-vdW-DF2": -0.65}, "methods_on_its_sign": "they agree", "mean_from_4_to_6_in_the_cell": {"r²SCAN+rVV10": -0.67, "RPBE": -0.47, "rev-vdW-DF2": -0.64}}, {"reaction": "H(g) → H(surface)", "mean_from_the_starting_surface": {"r²SCAN+rVV10": -3.05, "RPBE": -2.81, "rev-vdW-DF2": -3.08}, "methods_on_its_sign": "they agree"}], "taking_off_an_atom": {"about": "The energy to take one atom of the surface into the gas, alone or with ligands from within 5 Å. PET-MAD-S ranked up to 12 unlike atoms that have enough within that reach, mostly with only their own and the nearest others, and DFT relaxed what the easiest of those left behind. That had no further search, so each value is an upper bound on its reaction's energy in this cell. A lone atom was taken from a modified site. Bonds and moves are net changes, since a like atom can drop into the hole. Only these products were tried.", "from_this_surface": [{"leaves_as": "Mo(g)", "its_unpaired_electrons_in_r²SCAN+rVV10": 6, "energy_eV": {"r²SCAN+rVV10": 6.3, "RPBE": 5.91, "rev-vdW-DF2": 7.09}, "methods_on_the_sign": "they agree", "bonds_cut": {"Mo–Mo": 5, "Mo–H": 1}, "net_bonds_gained_by_the_rest": {"Mo–H": 2}, "atoms_tried": 2, "largest_move_of_the_rest_Å": 1.48, "doubts": ["Some of these results are doubtful; see the notes after them."], "notes_on_the_results": {"doubts": ["It's magnetic in r²SCAN+rVV10 (11.3 μB over all atoms) but hardly or not at all in RPBE, so that may be r²SCAN's known excess of magnetism."]}}], "from_the_starting_surface": [{"leaves_as": "Mo(g)", "its_unpaired_electrons_in_r²SCAN+rVV10": 6, "energy_eV": {"r²SCAN+rVV10": 6.42, "RPBE": 5.95, "rev-vdW-DF2": 7.12}, "methods_on_the_sign": "they agree", "bonds_cut": {"Mo–Mo": 6}, "atoms_tried": 3, "largest_move_of_the_rest_Å": 0.22, "doubts": ["Some of these results are doubtful; see the notes after them."], "notes_on_the_results": {"doubts": ["It's magnetic in r²SCAN+rVV10 (11.4 μB over all atoms) but hardly or not at all in RPBE, so that may be r²SCAN's known excess of magnetism."]}}]}, "the_modified_layer": {"about": "All in r²SCAN+rVV10, as means over each group. For the surface's own atoms, two numbers are the values before and after the modification. Bonds are judged by distance. A back bond joins two of the starting surface's atoms, other than H and terminal groups, and counts as broken once it's 25% longer or another atom has gone into it. ICOHP (more negative for a stronger covalent bond, and not a bond energy) and the bond order ICOBI come from our DFT code's own, still provisional projection, and compare only between bonds of the same elements. Bader's charges are left out where their basins are in doubt. Löwdin's depend on the projection, and show only trends.", "added_atoms": [{"atoms": "6 H, bonded to 2 Mo", "height_over_those_Å": 1.18, "Bader_charge_e": -0.47, "Löwdin_charge_e": -0.25, "H–Mo": {"length_Å": 1.892, "ICOHP_eV": -2.2, "ICOBI": 0.35}}], "lowest_and_highest_added_atom_over_the_starting_top_Å": [1.15, 1.23], "mean_distance_to_the_nearest_like_added_atom_Å": {"H": 2.99}, "the_surface's_atoms": [{"atoms": "4 Mo, bonded to 1 H of the added atoms", "rise_Å": 0.01, "Bader_charge_e": [-0.1, 0.16], "change_of_Löwdin_charge_e": 0.14, "back_bonds_an_atom": {"before": 6.0, "kept": 6.0}, "kept_back_bonds": {"to": "Mo", "length_Å": [2.713, 2.798], "ICOHP_eV": [-2.18, -1.93], "ICOBI": [0.605, 0.543]}}, {"atoms": "4 Mo, bonded to 2 H of the added atoms", "rise_Å": 0.03, "Bader_charge_e": [-0.1, 0.4], "change_of_Löwdin_charge_e": 0.23, "back_bonds_an_atom": {"before": 6.0, "kept": 6.0}, "kept_back_bonds": {"to": "Mo", "length_Å": [2.713, 2.811], "ICOHP_eV": [-2.18, -1.79], "ICOBI": [0.605, 0.477]}}], "broken_back_bonds_in_the_cell": 0, "the_cell's_net_and_summed_absolute_moments_μB": {"before": [6.67, 10.8], "after": [6.9, 10.9], "note": "8.9 of that last sum lies on the held atoms at the slab's back, and not in the modified layer."}}, "levels_eV": {"work_function_before_and_after": {"r²SCAN+rVV10": [4.15, 4.74], "RPBE": [3.91, 4.54], "rev-vdW-DF2": [4.36, 4.93]}, "its_change": {"r²SCAN+rVV10": 0.59, "RPBE": 0.63, "rev-vdW-DF2": 0.57}}, "other_structures": {"others_that_r²SCAN+rVV10_relaxed_to_within_0.01_to_0.2_eV_a_cell": 6}, "structure": {"about": "Relaxed in r²SCAN+rVV10, in Cartesian Å, and without its 32 deepest atoms.", "cell": [[8.893, 0.0, 0.0], [0.0, 8.893, 0.0], [0.0, 0.0, 29.0]], "added": ["H 1.21 5.44 12.53", "H 1.21 0.99 12.53", "H 5.46 5.68 12.53", "H 5.46 1.23 12.53", "H 3.33 7.78 12.45", "H 3.33 3.34 12.45"], "others": ["Mo 4.42 6.71 11.33", "Mo 4.42 2.27 11.33", "Mo 2.25 8.85 11.33", "Mo 2.25 4.40 11.33", "Mo 0.14 6.42 11.31", "Mo 0.15 1.98 11.31", "Mo 6.52 4.69 11.31", "Mo 6.53 0.24 11.31", "Mo 6.68 2.25 9.86", "Mo 6.68 6.70 9.86", "Mo 8.88 8.87 9.86", "Mo 8.88 4.42 9.86", "Mo 4.46 0.03 9.83", "Mo 2.21 2.20 9.83", "Mo 4.46 4.47 9.83", "Mo 2.21 6.64 9.83", "Mo 8.89 6.66 8.26", "Mo 8.89 2.21 8.26", "Mo 6.68 4.46 8.26", "Mo 6.68 0.01 8.26", "Mo 4.45 2.24 8.26", "Mo 4.45 6.68 8.26", "Mo 2.22 4.43 8.26", "Mo 2.22 8.88 8.26"]}, "notes_on_the_results": {"doubts": ["It's magnetic in r²SCAN+rVV10 (10.9 μB over all atoms) but hardly or not at all in RPBE, so that may be r²SCAN's known excess of magnetism.", "Of the starting surface: It's magnetic in r²SCAN+rVV10 (10.8 μB over all atoms) but hardly or not at all in RPBE, so that may be r²SCAN's known excess of magnetism."]}, "run_times": ["r²SCAN+rVV10 relaxation of the starting surface in our DFT code, with other functionals' single points (56 atoms): 2,791 s on 32 vCPUs (AMD EPYC).", "r²SCAN+rVV10 relaxations of a gas in our DFT code, with other functionals' single points, 3 runs (1 to 2 atoms): 29 to 924 s each on 8 vCPUs (AMD EPYC).", "r²SCAN+rVV10 relaxations with the treatment undone, in our DFT code (56 atoms): 2,597 s on 32 vCPUs (AMD EPYC 9755).", "r²SCAN+rVV10 relaxations of the surfaces that products leave behind, in our DFT code, with other functionals' single points, 2 runs (55 to 61 atoms): 1,841 to 2,044 s each on 32 vCPUs (AMD EPYC).", "basin hopping on the learned potentials PET-MAD-XS and PET-MAD-S (1.6), 2 runs (62 atoms): 485 to 641 s each on 16 vCPUs (AMD EPYC, Intel Xeon).", "r²SCAN+rVV10 relaxations of a coverage's candidates in our DFT code, with other functionals' single points, 2 runs (62 atoms): 4,329 to 14,691 s each on 32 vCPUs (Intel Xeon, Intel Xeon Platinum 8259CL).", "relaxations with a learned potential, and not DFT (62 atoms): 2 s on one shared H100."]}